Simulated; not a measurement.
{"formula": "RaBiPtO6", "space_group": "P312", "property": "refractive index and optical absorption", "method": {"name": "r²SCAN by independent particles, moved to HSE06's gap, without excitons, local fields, phonons or spin–orbit coupling", "program": "dft", "known_error": "We have no test on magnets, and in our tests on 54 other crystals with direct gaps over 1.2 eV, it missed the refractive index measured below the gap by 3% on average."}, "notes": ["Spin–orbit coupling, which is left out, may change the gap and this spectrum.", "The onsets share the error of HSE06's gap. In our one test on a magnet of a 4d or 5d metal HSE06's gap was about 2 eV wider than the measured one, and in 44 magnetic insulators of 3d metals it missed by 0.7 eV on average.", "The remaining notes are on the crystal's structure and ground state.", "Nearly all the compounds of Ra from which the hull is built are copies of like elements' compounds, so a missing competing phase is likelier than usual.", "The magnetic orders were compared without spin–orbit coupling, which is strong on Pt, and can change which is lowest.", "r²SCAN can choose the wrong magnetic order, or give one to a crystal that really has none."], "caution": "Some of these results are doubtful; see the notes after them.", "structure": {"cell": {"a": 5.461, "c": 5.955}, "sites": [["Ra", "1a", 0, 0, 0], ["Bi", "1d", "1/3", "2/3", 0.5], ["Pt", "1f", "2/3", "1/3", 0.5], ["O", "6l", 0.3887, 0.022, 0.6905]], "relaxed_in": "r²SCAN", "starting_structure": "a guess, made by putting other elements into another crystal's structure, with its cell estimated from like compounds, by learned potentials and a fit to DFT's volumes"}, "values": {"refractive_index_at_long_wavelengths": 2.51, "electronic_permittivity": 6.34, "refractive_index_at_589_nm": 1.73, "refractive_index_at_589_nm_by_polarisation": {"across c": 1.58, "along c": 2.16}, "birefringence_at_long_wavelengths": 0.478, "birefringence_at_589_nm": 1.312, "abbe_number": null, "onset_of_direct_absorption_at_1_per_μm_eV": 1.35, "onset_above_band_gap_eV": 0.15, "onset_of_direct_absorption_at_10_per_μm_eV": 1.41, "direct_absorption_at_589_nm_per_μm": 7.6, "efficiency_of_an_ideal_solar_cell_0.5_μm_thick_by_direct_absorption_percent": 28.6}, "ground_state": {"method": "r²SCAN", "program": "dft", "energy_above_hull_meV_per_atom": 33, "magnetic_order": "antiferromagnetic", "kind_of_order_is_decided_in_this_method": false}, "notes_on_the_results": {"notes": ["Every transition is moved up by 1.10 eV, which makes the least direct gap 1.35 eV, as in HSE06. The band gap in HSE06 is 1.20 eV, and without phonons nothing is absorbed between the two.", "The transition across r²SCAN's least direct gap is forbidden or nearly so: its Kane energy 2|p|²/m is under 0.01 eV. No transition at that point up to 3.0 eV higher has a mean Kane energy of 1 eV. But absorption is strong just above that gap, so the transition across the least direct gap doesn't describe the edge.", "The polarisations' onsets lie close together: their spread, from where one reaches 1 per μm to where all do, is 0.07 eV.", "Up to 8 eV, the mean ε₂, smoothed by 0.1 eV, has 5 peaks, of which the lowest in energy and the most prominent are 7.7 at 1.5 eV, 2.5 at 3.0 eV, 3.1 at 3.6 eV and 5.9 at 6.2 eV.", "Light of 589 nm lies above the direct gap, so the index there is the real part of a complex one, which we haven't tested and which can change fast with the wavelength. The mean index rises by 0.6419 from 656 to 486 nm, for an Abbe number of 1.1, which doesn't count, since the crystal absorbs at or near those wavelengths.", "The mean indices, the absorption, its onsets and the efficiency are from n and k averaged over the three principal polarisations, whose permittivities are the eigenvalues of the complex tensor. The electronic permittivity is the mean of those eigenvalues in the static limit, and so needn't be the mean index squared. At 589 nm the three polarisations have indices of 0.96, 1.95 and 2.27, and coefficients 4πk/λ of 13, 1.1 and 8.8 per μm. The calculated state has less symmetry than the space group, so the principal polarisations aren't those that the space group singles out, and this spectrum is that of one domain. A figure across c is from ε averaged over that plane. Where the polarisations differ much, a real film or powder can be far from their mean, depending on its grains' size and orientation.", "Sunlight (AM1.5G) offers 39.8 mA/cm² above the band gap of 1.20 eV, of which a film 500 nm thick on a mirror, with no reflection at its front, absorbs 34.4 by direct transitions. With only the radiative loss of a perfect absorber with that gap, a film's efficiency would be 28.6%. That is as uncertain as the absorption near the edge.", "The shift exceeds the gap that it corrects, so the strength of the absorption near the edge is uncertain. Where that absorption is strong, the index is uncertain too, even at long wavelengths. In a magnet one shift for all transitions is crude, and those within an ion's own shell, which colour many such crystals, are missing. Its magnetic order, with its orbitals, has less symmetry than the given structure, and so adds to any difference between polarisations. Domains, or warmth, would average that part out. With Bi, spin–orbit coupling could lower the edge by anything from almost nothing to about 1.2 eV, and no value from this spectrum is corrected for that. If p, d or f levels of Bi and Pt form a band edge, spin–orbit coupling mixes them, which can brighten a weak or forbidden transition, though not one that parity forbids.", "The order of its spins splits polarisations that the given structure makes alike, so the spread of the onsets is unsure, and the birefringence may owe something to that order.", "HSE06 can hold up moments and open a false gap in a compound of a 4d or 5d metal that is really a metal, as many ruthenates and molybdates are.", "The remaining notes are on the crystal's structure and ground state.", "The magnetic order is undecided, since the lowest states are too close to rank with confidence.", "A distortion to a lower symmetry strains the crystal by up to 1.7% and shifts atoms by up to 0.04 Å, which is averaged out in the structure that is given.", "Without a U, the gap in r²SCAN of a compound with moments on an open d shell can be several times too narrow."]}, "run_times": {"this_property": ["HSE06 single point with band energies (18 atoms, 30 k-points, bands at 6 k-points, spin-polarised): 1.7 min on 32 vCPUs (Intel Xeon).", "r²SCAN single point with independent-particle optics, 2 runs (18 atoms, 288 k-points, spin-polarised): 62 s (1 k-point for the optics, 42 empty bands) and 23 min (82 empty bands, k·p interpolation between the k-points) on 16 vCPUs.", "Together these used 7.3 vCPU-hours."]}}